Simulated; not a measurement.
{"case": "O in place of As at the interface of Al(001) on GaAs(001), ending in As", "method": "The results below are calculated by density functional theory, and not measured. Each follows the name of its functional. The learned potential PET-MAD relaxed 54 starting structures. From its lowest, undistorted sites, forms found in other regions and displacements of the best, r²SCAN in our DFT code (PAW, 500 eV, Gaussian smearing of 0.1 eV) relaxed 16 to 0.02 eV/Å on a shifted 3×3 k-mesh, and gave the listed sites' values on 5×5. The slab has a dipole correction. Its two ends are held, at the distance that PET-MAD's relaxation or else the clean cell gave, unless r²SCAN's stress across it was over 0.3 GPa and so reset that. HSE06, also in our DFT code, ran on the whole cell at r²SCAN's structures. Its value is its difference from r²SCAN on 3×3, added to r²SCAN's. Taking that on 2×2 instead moves the energies and shifts that are given by up to 0.08 eV. For 4 of HSE06's sites our DFT code warned that a state with a gap or unpaired electrons might lie lower, which wasn't pursued. Band edges are the bulk crystal's in the same functional, placed in the cell by the potential at its atoms. For the lower density, only each region's lowest site, and any undistorted rival of a distorted one, were relaxed again by r²SCAN in a wider cell, with spin where they had it and values on 3×3. The meshes leave a change of under about 0.03 eV between the densities unresolved. A site has spin only where a moment is given. Nothing has spin–orbit coupling.", "check_against_measurements": "Too few measurements were found to check this method on compounds: r²SCAN missed 5 measured shifts of the barrier, all but one by hydrogen at an unknown density, by 0.06 eV (root mean square), against 0.14 eV for guessing no change. At contacts on Si and Ge the same method failed its checks of both segregation energies and shifts. No measurement tested a segregation or partition energy at a contact on a compound, which site is lowest, the barriers themselves, or any value in HSE06 or at the lower density.", "numerical_checks": "In 24 cases at contacts, r²SCAN single points in VASP came within 0.08 eV of our DFT code's for one segregation energy each and any shift, and a finer k-mesh moved those by up to 0.04 eV. A longer search found no lower site for that energy but for a form of Se in Si that only a dense sheet can take. A slab thinner by a fifth moved four dopants' energies at one contact by up to 0.07 eV from the semiconductor's interior and 0.13 eV from the metal's.", "limits": "This is one ordered interface at 0 K, with one dopant atom in each cell. It has no steps, dislocations, vacancies, clusters or second phases, which can dominate a real sample, and nothing tests whether so much of the dopant would dissolve.", "interface": "Calculated figures here are r²SCAN's, unless another method is named. Al (fcc, space group Fm-3m, with a = 3.99 Å before straining) is laid with its (001) face on GaAs(001), and its [1 0 0] direction along the semiconductor's [1 1 0]. The semiconductor has r²SCAN's own lattice, and the contact is strained to fit it, by +0.4% both along that direction and across it. This orientation was picked because it fits a small cell, and needn't be the one in which a real film grows. The GaAs ends in a plane of 4 As. The next plane has 4 Al, and the one over it 8 Al. The bonds from the semiconductor to the contact, up to 1.2 times the sum of the covalent radii, are 8 As–Al of 2.50 Å. The slab has 29 Å of the semiconductor under 16 Å of the contact. The contact's far face is held on the strained crystal's sites, and is bare. Hydrogen closes 6 of the 8 bonds of the semiconductor's far face, and lone pairs fill the rest. The learned potential PET-MAD searched over where the contact begins and how the two lie, with single atoms of Al added or removed, and r²SCAN relaxed 10 of its lowest structures. The lowest of those was taken. Short anneals with that potential then found no lower arrangement of the same atoms. The search may have missed a lower structure, and kept only abrupt ones, so any mixing or further reaction of the two crystals is left out. The structure wasn't compared with a measured one.", "definitions": "The segregation energy is that of the cell with O on the lowest site found at the interface, less that with it on the lowest found in one side's interior, both in place of As. It is negative where the dopant prefers the interface, which reaches from about 3.8 Å under the boundary to 3.7 Å over it. The boundary is the height at which GaAs, below, meets Al. The energies in sites count from that lowest site at the interface. Every cell is neutral and has one dopant, so in an interior too the dopants form a sheet. Its carriers can pass to the other side, 1 to 2 nm away, so that reference isn't a bulk crystal's at a set Fermi level. The shift is the doped cell's barrier for electrons less the clean cell's, from the electrostatic potential at the deep atoms of each side, so that it includes any band bending in the first 1 to 2 nm. The barrier for holes changes by as much the other way. A barrier lies between the Fermi level and a band edge of bulk GaAs, and is negative where the Fermi level is in that band. It wasn't tried in place of Ga or Al or as an interstitial, where it may lie lower.", "warnings": ["Some of these results are doubtful; see the notes after them."], "dopant_density_in_1e14_per_cm2": 1.56, "segregation_energy_eV": {"from the interior of GaAs": {"r2SCAN": -1.26, "HSE06": -1.34}}, "electron_barrier_shift_eV": {"r2SCAN": -0.25, "HSE06": -0.29}, "lowest_site_at_the_interface": {"relaxed_in": "r2SCAN", "place": "the first atomic layer of GaAs", "sort": "in place of As", "height_over_the_boundary_A": -1.2, "neighbours": "1 Al at 1.84 Å and 2 Ga at 2.04 Å", "replaces_atom": 75, "moved_off_that_site_A": 0.6}, "barriers_eV": {"r2SCAN": {"clean": {"for electrons": 0.47, "for holes": 0.49}, "doped": {"for electrons": 0.22, "for holes": 0.74}}, "HSE06": {"clean": {"for electrons": 0.69, "for holes": 0.66}, "doped": {"for electrons": 0.4, "for holes": 0.95}}}, "at_a_lower_density_in_r2SCAN": {"dopant_density_in_1e14_per_cm2": 0.78, "segregation_energy_eV": {"from the interior of GaAs": null}, "electron_barrier_shift_eV": null, "neighbours_at_the_interface": "1 Al at 1.84 Å and 2 Ga at 2.02 Å"}, "sites": [{"relaxed_in": "r2SCAN", "place": "the interior of GaAs", "sort": "in place of As", "height_over_the_boundary_A": -15.1, "neighbours": "3 Ga at 1.98 to 2.03 Å", "replaces_atom": 38, "moved_off_that_site_A": 0.4, "counts_as_the_interface": false, "energy_eV": {"r2SCAN": 1.26, "HSE06": 1.34}, "raises_the_upper_ends_levels_against_the_lowers_by_eV": {"r2SCAN": 0.32}}, {"relaxed_in": "r2SCAN", "place": "the interior of GaAs", "sort": "in place of As", "height_over_the_boundary_A": -14.7, "neighbours": "3 Ga at 1.99 to 2.05 Å", "replaces_atom": 38, "counts_as_the_interface": false, "energy_eV": {"r2SCAN": 1.28}, "raises_the_upper_ends_levels_against_the_lowers_by_eV": {"r2SCAN": 0.38}}, {"relaxed_in": "r2SCAN", "place": "the seventh atomic layer of GaAs", "sort": "in place of As", "height_over_the_boundary_A": -9.5, "neighbours": "3 Ga at 1.98 to 2.03 Å", "replaces_atom": 42, "moved_off_that_site_A": 0.4, "counts_as_the_interface": false, "energy_eV": {"r2SCAN": 1.21}, "raises_the_upper_ends_levels_against_the_lowers_by_eV": {"r2SCAN": 0.35}}, {"relaxed_in": "r2SCAN", "place": "the third atomic layer of GaAs", "sort": "in place of As", "height_over_the_boundary_A": -3.9, "neighbours": "3 Ga at 1.99 to 2.02 Å", "replaces_atom": 73, "moved_off_that_site_A": 0.5, "counts_as_the_interface": true, "energy_eV": {"r2SCAN": 0.91, "HSE06": 0.93}, "electron_barrier_shift_eV": {"r2SCAN": -0.26, "HSE06": -0.33}}, {"relaxed_in": "r2SCAN", "place": "the third atomic layer of GaAs", "sort": "in place of As", "height_over_the_boundary_A": -3.5, "neighbours": "3 Ga at 1.96 to 2.06 Å", "replaces_atom": 73, "counts_as_the_interface": true, "energy_eV": {"r2SCAN": 1.04}, "electron_barrier_shift_eV": {"r2SCAN": -0.41}}, {"relaxed_in": "r2SCAN", "place": "the first atomic layer of GaAs", "sort": "in place of As", "height_over_the_boundary_A": -1.2, "neighbours": "1 Al at 1.84 Å and 2 Ga at 2.04 Å", "replaces_atom": 75, "moved_off_that_site_A": 0.6, "counts_as_the_interface": true, "energy_eV": {"r2SCAN": 0.0, "HSE06": 0.0}, "electron_barrier_shift_eV": {"r2SCAN": -0.25, "HSE06": -0.29}}, {"relaxed_in": "r2SCAN", "place": "the first atomic layer of GaAs", "sort": "in place of As", "height_over_the_boundary_A": -0.6, "neighbours": "2 Al at 1.90 Å and 1 Ga at 1.97 Å", "replaces_atom": 75, "moved_off_that_site_A": 0.5, "counts_as_the_interface": true, "energy_eV": {"r2SCAN": 0.07, "HSE06": 0.04}, "electron_barrier_shift_eV": {"r2SCAN": -0.53, "HSE06": -0.6}}], "change_in_an_electrons_potential_energy": {"about": "In r²SCAN, with the dopant on that lowest site: the median over the other atoms in slices of 4 Å, against the deep atoms of GaAs.", "height_over_the_boundary_A": [-29, -26, -22, -18, -14, -10, -6, -2, 2, 6, 10, 14, 17], "eV": [0.0, 0.0, 0.0, 0.0, 0.0, 0.0, 0.0, 0.04, 0.26, 0.26, 0.25, 0.25, 0.25]}, "why_null": ["For the lower density's energy from GaAs and the lower density's shift: the wider cell rearranged away from the dopant."], "structures": {"about": "Cartesian positions in Å, both relaxed in r²SCAN. The doped one has the lowest site at the interface, and began from PET-MAD's relaxed structure. Atoms count from 1.", "cell": [[8.0141, 0.0, 0.0], [0.0, 8.0141, 0.0], [0.0, 0.0, 59.9355]], "boundary_z": 36.67, "held_atoms": [1, 2, 8, 9, 15, 16, 22, 23, 29, 30, 31, 32, 33, 34, 122, 123, 127, 128, 132, 133, 137, 138, 142, 143, 147, 148, 152, 153, 157, 158], "clean": ["As 3.995 6.069 7.632", "Ga 6.172 2.026 9.239", "As 5.999 4.025 10.653", "Ga 8.002 7.999 12.073", "As 8.002 2.008 13.477", "Ga 2.000 6.017 14.912", "As 1.991 0.006 16.332", "As 3.995 1.874 8.020", "Ga 5.825 6.033 9.238", "As 5.998 0.018 10.654", "Ga 8.002 4.032 12.074", "As 8.002 6.016 13.508", "Ga 1.982 2.010 14.912", "As 1.991 4.013 16.332", "As 8.002 5.881 8.020", "Ga 1.818 2.026 9.239", "As 1.991 4.025 10.653", "Ga 3.995 0.025 12.075", "As 3.995 2.009 13.508", "Ga 5.989 6.017 14.912", "As 5.998 0.006 16.332", "As 8.002 2.061 7.632", "Ga 2.165 6.033 9.238", "As 1.992 0.018 10.654", "Ga 3.995 3.992 12.073", "As 3.995 6.015 13.478", "Ga 6.007 2.010 14.912", "As 5.998 4.013 16.332", "H 3.995 4.561 7.507", "H 3.995 0.508 7.383", "H 3.995 2.656 6.738", "H 8.002 6.661 6.736", "H 8.002 4.514 7.386", "H 8.002 0.553 7.507", "Ga 3.995 4.011 17.752", "As 3.994 6.016 19.169", "Ga 5.999 2.009 20.591", "As 5.998 4.013 22.011", "Ga 8.001 0.006 23.431", "As 8.001 2.009 24.850", "Ga 1.991 6.016 26.270", "As 1.990 0.006 27.690", "Ga 3.994 4.013 29.109", "Ga 3.995 0.008 17.752", "As 3.994 2.010 19.173", "Ga 5.997 6.017 20.591", "As 5.998 0.006 22.011", "Ga 8.001 4.013 23.431", "As 8.001 6.016 24.851", "Ga 1.990 2.009 26.270", "As 1.990 4.013 27.690", "Ga 3.994 0.006 29.109", "Ga 8.002 4.015 17.752", "As 8.001 6.017 19.173", "Ga 1.990 2.009 20.591", "As 1.991 4.013 22.011", "Ga 3.994 0.006 23.431", "As 3.994 2.009 24.851", "Ga 5.997 6.016 26.270", "As 5.997 0.006 27.690", "Ga 8.001 4.013 29.109", "Ga 8.002 0.004 17.751", "As 8.001 2.009 19.169", "Ga 1.992 6.017 20.591", "As 1.991 0.006 22.011", "Ga 3.994 4.013 23.431", "As 3.994 6.016 24.850", "Ga 5.998 2.009 26.270", "As 5.997 4.013 27.690", "Ga 8.001 0.006 29.109", "As 3.994 6.016 30.529", "Ga 5.997 2.009 31.949", "As 5.997 4.013 33.367", "Ga 8.000 0.005 34.785", "As 8.000 2.009 36.229", "Al 8.000 2.008 39.719", "Al 5.996 2.008 41.688", "Al 3.992 2.008 43.613", "Al 3.993 6.015 39.719", "Al 3.992 0.005 41.652", "Al 1.989 0.005 43.620", "Al 1.989 2.009 37.740", "As 3.994 2.009 30.529", "Ga 5.997 6.016 31.949", "As 5.997 0.006 33.367", "Ga 8.000 4.012 34.785", "As 8.000 6.016 36.229", "Al 5.996 0.005 39.626", "Al 5.996 6.015 41.688", "Al 3.992 6.015 43.613", "Al 5.996 4.012 39.626", "Al 3.992 4.012 41.652", "Al 1.989 4.012 43.620", "Al 1.989 6.016 37.740", "As 8.001 6.016 30.529", "Ga 1.990 2.009 31.949", "As 1.990 4.013 33.367", "Ga 3.993 0.005 34.785", "As 3.993 2.009 36.229", "Al 3.993 2.008 39.719", "Al 1.989 2.008 41.688", "Al 7.999 2.008 43.613", "Al 1.989 0.005 39.626", "Al 7.999 0.005 41.652", "Al 5.996 0.005 43.620", "Al 5.997 2.009 37.740", "As 8.001 2.009 30.529", "Ga 1.990 6.016 31.949", "As 1.990 0.006 33.367", "Ga 3.993 4.012 34.785", "As 3.993 6.016 36.229", "Al 1.989 4.012 39.626", "Al 1.989 6.015 41.688", "Al 7.999 6.015 43.613", "Al 8.000 6.015 39.719", "Al 7.999 4.012 41.652", "Al 5.996 4.012 43.620", "Al 5.996 6.016 37.740", "Al 5.996 2.008 45.585", "Al 3.992 2.008 47.532", "Al 1.988 2.008 49.483", "Al 7.998 2.008 51.447", "Al 6.001 2.008 53.435", "Al 3.992 0.005 45.579", "Al 1.988 0.005 47.539", "Al 7.999 0.005 49.479", "Al 5.995 0.004 51.447", "Al 3.997 0.004 53.435", "Al 5.996 6.015 45.585", "Al 3.992 6.015 47.532", "Al 1.988 6.015 49.483", "Al 7.998 6.015 51.447", "Al 6.001 6.015 53.435", "Al 3.992 4.012 45.579", "Al 1.988 4.012 47.539", "Al 7.999 4.012 49.479", "Al 5.995 4.011 51.447", "Al 3.997 4.011 53.435", "Al 1.988 2.008 45.585", "Al 7.999 2.008 47.532", "Al 5.995 2.008 49.483", "Al 3.991 2.008 51.447", "Al 1.994 2.008 53.435", "Al 7.999 0.005 45.579", "Al 5.995 0.005 47.539", "Al 3.991 0.005 49.479", "Al 1.988 0.004 51.447", "Al 8.004 0.004 53.435", "Al 1.988 6.015 45.585", "Al 7.999 6.015 47.532", "Al 5.995 6.015 49.483", "Al 3.991 6.015 51.447", "Al 1.994 6.015 53.435", "Al 7.999 4.012 45.579", "Al 5.995 4.012 47.539", "Al 3.991 4.012 49.479", "Al 1.988 4.011 51.447", "Al 8.004 4.011 53.435"], "doped": ["As 3.995 6.069 7.819", "Ga 6.172 2.026 9.425", "As 5.981 4.024 10.838", "Ga 7.981 7.999 12.255", "As 7.969 2.008 13.658", "Ga 1.964 6.017 15.089", "As 1.943 0.006 16.507", "As 3.995 1.874 8.207", "Ga 5.825 6.033 9.425", "As 5.981 0.019 10.838", "Ga 7.981 4.032 12.257", "As 7.969 6.016 13.688", "Ga 1.946 2.010 15.090", "As 1.942 4.014 16.507", "As 8.002 5.881 8.207", "Ga 1.818 2.026 9.425", "As 1.974 4.026 10.838", "Ga 3.974 0.025 12.257", "As 3.962 2.009 13.688", "Ga 5.953 6.017 15.090", "As 5.949 0.006 16.508", "As 8.002 2.061 7.819", "Ga 2.165 6.033 9.425", "As 1.974 0.017 10.838", "Ga 3.974 3.992 12.255", "As 3.962 6.015 13.657", "Ga 5.970 2.010 15.091", "As 5.949 4.014 16.508", "H 3.995 4.561 7.694", "H 3.995 0.508 7.570", "H 3.995 2.656 6.924", "H 8.002 6.661 6.923", "H 8.002 4.514 7.572", "H 8.002 0.553 7.693", "Ga 3.941 4.012 17.926", "As 3.928 6.017 19.344", "Ga 5.930 2.010 20.757", "As 5.918 4.011 22.177", "Ga 7.914 0.011 23.600", "As 7.898 2.010 25.030", "Ga 1.891 6.017 26.418", "As 1.883 -0.003 27.843", "Ga 3.865 4.040 29.286", "Ga 3.941 0.008 17.926", "As 3.929 2.010 19.344", "Ga 5.929 6.017 20.762", "As 5.918 0.009 22.177", "Ga 7.914 4.009 23.600", "As 7.901 6.017 25.010", "Ga 1.896 2.010 26.436", "As 1.883 4.023 27.843", "Ga 3.864 -0.021 29.286", "Ga 7.949 4.016 17.925", "As 7.937 6.017 19.345", "Ga 1.920 2.010 20.760", "As 1.908 4.011 22.181", "Ga 3.911 0.009 23.594", "As 3.900 2.010 25.016", "Ga 5.895 6.017 26.429", "As 5.875 -0.008 27.862", "Ga 7.892 4.019 29.257", "Ga 7.949 0.003 17.924", "As 7.937 2.010 19.339", "Ga 1.921 6.017 20.765", "As 1.908 0.009 22.181", "Ga 3.911 4.011 23.594", "As 3.899 6.017 25.006", "Ga 5.887 2.010 26.454", "As 5.875 4.027 27.862", "Ga 7.892 0.000 29.257", "As 3.832 6.016 30.765", "Ga 5.866 2.010 32.047", "As 5.864 3.985 33.479", "Ga 7.794 0.220 34.978", "O 7.500 2.010 35.903", "Al 8.072 2.009 39.594", "Al 6.077 2.009 41.655", "Al 4.040 2.009 43.618", "Al 4.053 6.017 39.749", "Al 4.057 0.001 41.673", "Al 2.032 0.015 43.614", "Al 2.213 2.010 37.961", "As 3.860 2.010 30.655", "Ga 5.899 6.017 32.109", "As 5.862 0.035 33.479", "Ga 7.793 3.805 34.982", "As 7.926 6.018 36.306", "Al 6.069 0.049 39.545", "Al 6.044 6.016 41.670", "Al 4.038 6.016 43.625", "Al 6.069 3.971 39.545", "Al 4.057 4.017 41.673", "Al 2.032 4.003 43.614", "Al 1.960 6.017 37.789", "As 7.887 6.017 30.684", "Ga 1.865 2.011 32.072", "As 1.814 3.940 33.572", "Ga 3.874 0.029 34.901", "As 4.071 2.010 36.336", "Al 4.115 2.010 39.770", "Al 2.052 2.009 41.659", "Al 8.049 2.009 43.583", "Al 2.071 -0.037 39.665", "Al 8.044 0.019 41.612", "Al 6.042 0.005 43.611", "Al 6.428 2.011 37.393", "As 7.883 2.009 30.654", "Ga 1.796 6.017 32.211", "As 1.816 0.081 33.572", "Ga 3.874 3.990 34.898", "As 3.927 6.015 36.277", "Al 2.071 4.057 39.666", "Al 2.024 6.017 41.714", "Al 8.037 6.016 43.597", "Al 8.034 6.017 39.732", "Al 8.044 4.000 41.612", "Al 6.042 4.013 43.611", "Al 5.940 6.017 37.778", "Al 6.029 2.009 45.573", "Al 4.016 2.009 47.536", "Al 1.999 2.009 49.482", "Al 7.998 2.008 51.447", "Al 6.001 2.008 53.436", "Al 4.026 0.009 45.583", "Al 2.013 0.005 47.538", "Al 8.010 0.005 49.480", "Al 5.995 0.005 51.447", "Al 3.997 0.005 53.436", "Al 6.031 6.016 45.584", "Al 4.015 6.016 47.528", "Al 2.000 6.016 49.482", "Al 7.998 6.015 51.447", "Al 6.001 6.015 53.436", "Al 4.026 4.009 45.583", "Al 2.013 4.013 47.538", "Al 8.010 4.012 49.480", "Al 5.995 4.012 51.447", "Al 3.997 4.012 53.436", "Al 2.029 2.009 45.583", "Al 8.023 2.009 47.525", "Al 6.009 2.009 49.481", "Al 3.991 2.008 51.447", "Al 1.994 2.008 53.436", "Al 8.033 0.006 45.568", "Al 6.016 0.007 47.537", "Al 4.002 0.007 49.481", "Al 1.988 0.005 51.447", "Al 8.004 0.005 53.436", "Al 2.016 6.016 45.579", "Al 8.023 6.016 47.532", "Al 6.005 6.016 49.482", "Al 3.991 6.015 51.447", "Al 1.994 6.015 53.436", "Al 8.033 4.012 45.568", "Al 6.016 4.010 47.537", "Al 4.002 4.010 49.481", "Al 1.988 4.012 51.447", "Al 8.004 4.012 53.436"]}, "notes_on_the_results": {"warnings": ["In r²SCAN a site in the first atomic layer of GaAs is only 0.07 eV over the interface's lowest and gives a shift of −0.53 eV, so the shift hangs on which is taken.", "On some of the other sites r²SCAN's Fermi level reaches a band edge, which limits their shifts."]}, "run_times": ["r²SCAN relaxation in our DFT code, 20 runs (158 atoms): 224 to 619 s each on 16 vCPUs (AMD EPYC).", "search of the dopant's sites with the learned potential PET-MAD (158 atoms): 185 s on 16 vCPUs (AMD EPYC).", "r²SCAN single point in our DFT code, 23 runs (158 atoms): 76 to 596 s each on 16 vCPUs (AMD EPYC).", "HSE06 single point in our DFT code, 5 runs (158 atoms): 181 to 672 s each on 60 vCPUs (AMD EPYC, Intel Xeon).", "HSE06 single point in our DFT code, 5 runs (158 atoms): 121 to 168 s each on 32 vCPUs (AMD EPYC).", "r²SCAN relaxation in our DFT code, 10 runs (316 atoms): 407 to 677 s each on 32 vCPUs (AMD EPYC).", "r²SCAN single point in our DFT code, 5 runs (316 atoms): 181 to 469 s each on 32 vCPUs (AMD EPYC).", "r²SCAN band edges of a bulk crystal in our DFT code, 2 runs (2 atoms): 5 to 7 s each on 16 vCPUs (AMD EPYC).", "HSE06 band edges of a bulk crystal in our DFT code (2 atoms): 8 s on 16 vCPUs (AMD EPYC)."]}